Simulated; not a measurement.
{"material": "amorphous Si₅₉C₃₀H₁₁ at 2.535 g/cm³", "nominal_atomic_percent": {"C": 30.0, "H": 11.0, "Si": 59.0}, "how_its_cells_were_made": "Learned potentials (NEPs) cooled 6 melts of about 109 atoms (starting temperature 3100 to 3700 K) at 7.1 to 120 K/ps, at the stated density. Of several coolings of each, the amorphous one of lowest energy was annealed by the learned potential PET-MAD. The amorphous ones were 3 from NEP89 and 3 from the NEP fitted to PBEsol. VASP, in r²SCAN+rVV10 without spin, then relaxed each glass's atoms at 0 K. Springs hindered gas molecules from forming while it was hot. The density is an input. So fast a quench leaves far more dangling bonds than a real film has, and the composition may really crystallise or unmix.", "cell": "Number 6 of 6. One cell's values scatter about the glass's.", "atoms_in_the_cell": {"C": 33, "H": 12, "Si": 64}, "structure": {"method": "A learned potential's quench, last relaxed in r²SCAN+rVV10 by our DFT code.", "cubic_cell_side_angstrom": 11.305, "positions_angstrom": {"C": [[10.22, 6.31, 0.25], [1.47, 5.99, 10.9], [10.32, 7.49, 5.67], [6.81, 2.67, 3.92], [10.3, 11.04, 8.32], [8.71, 4.24, 2.02], [11.28, 10.12, 7.78], [9.47, 9.9, 0.65], [0.73, 11.21, 1.56], [0.13, 5.68, 3.73], [9.55, 5.15, 7.72], [2.01, 7.98, 4.62], [8.81, 9.05, 10.83], [8.43, 5.19, 4.87], [2.16, 9.51, 4.22], [9.03, 7.44, 2.94], [10.01, 1.71, 3.43], [10.25, 2.68, 6.53], [8.15, 0.41, 5.58], [0.17, 9.77, 6.42], [10.08, 7.93, 8.67], [10.8, 0.42, 9.71], [7.42, 0.17, 2.42], [1.36, 4.52, 7.87], [11.01, 3.45, 9.89], [0.3, 3.61, 1.51], [1.51, 7.49, 7.86], [7.59, 6.97, 7.24], [9.12, 1.88, 0.56], [0.71, 9.05, 10.59], [0.52, 8.27, 2.04], [1.14, 0.96, 4.56], [10.08, 10.22, 3.68]], "H": [[8.15, 6.62, 9.76], [0.51, 0.78, 9.47], [1.62, 4.87, 6.86], [4.62, 8.57, 4.86], [0.96, 2.82, 1.12], [1.43, 0.7, 1.32], [5.34, 6.43, 9.15], [4.7, 7.4, 10.83], [2.36, 1.21, 7.83], [3.78, 3.08, 6.9], [1.97, 3.64, 8.08], [0.68, 2.94, 9.97]], "Si": [[0.45, 8.66, 8.84], [10.04, 8.93, 2.32], [8.76, 0.37, 3.77], [5.74, 5.54, 2.57], [9.53, 6.94, 7.23], [5.94, 9.64, 9.43], [4.62, 3.7, 10.44], [11.26, 0.32, 3.2], [4.6, 0.53, 5.52], [2.62, 6.02, 1.19], [11.09, 10.55, 11.29], [4.23, 5.49, 8.79], [6.37, 1.79, 2.39], [3.1, 0.04, 7.22], [4.68, 1.38, 9.81], [7.05, 6.43, 5.46], [0.77, 4.08, 3.34], [9.4, 7.34, 10.28], [7.82, 5.43, 8.41], [9.82, 2.02, 10.17], [7.18, 8.78, 7.67], [9.98, 9.34, 5.34], [8.85, 6.09, 1.55], [3.12, 3.85, 3.75], [6.72, 1.68, 5.41], [4.01, 10.0, 4.17], [3.73, 9.71, 8.81], [0.02, 4.77, 11.28], [11.16, 2.39, 4.8], [7.79, 9.83, 5.7], [1.87, 5.97, 9.0], [6.84, 3.18, 7.25], [6.64, 9.75, 2.17], [3.8, 7.94, 0.6], [1.74, 9.69, 2.27], [10.9, 3.92, 8.05], [7.7, 3.14, 0.81], [1.54, 10.72, 5.54], [9.88, 6.34, 4.27], [4.39, 9.81, 1.86], [9.95, 2.84, 1.96], [7.95, 1.82, 8.75], [2.52, 9.55, 10.81], [7.0, 8.73, 0.03], [9.03, 9.51, 8.93], [3.95, 1.77, 2.06], [3.7, 0.21, 0.29], [8.33, 0.18, 0.78], [1.26, 6.92, 3.13], [7.55, 4.26, 3.48], [4.86, 5.49, 4.86], [9.3, 1.02, 7.06], [3.36, 7.73, 7.68], [6.81, 0.39, 10.16], [0.46, 7.49, 0.33], [6.78, 4.6, 10.49], [4.76, 4.22, 6.9], [3.65, 7.39, 5.38], [6.76, 6.48, 0.63], [4.11, 4.21, 1.47], [8.86, 4.07, 6.31], [2.92, 1.59, 4.21], [0.78, 7.9, 6.12], [7.46, 8.19, 3.8]]}}, "density": {"method": "It's an input.", "g_per_cm3": 2.53}, "pressure": {"method": "The static pressure at that density, in r²SCAN+rVV10 by our DFT code.", "known_error": "It was within 1.5 GPa of VASP's in 19 films. It depends on the quench, and isn't a prediction of a deposited film's stress.", "gpa": -1.1}, "thermal_conductivity": {"method": "Calculated by the harmonic theory of Allen and Feldman, in r²SCAN+rVV10 without spin, by our plane-wave PAW DFT code. That relaxed the cell's atoms again at its volume, to 0.003 eV/Å, and found its force constants by perturbation theory, at 500 eV and the k-point (¼, ¼, ¼). They were interpolated to 4×4×4 wavevectors. The long-ranged forces of the Born charges are left out in this cell, where the filled and empty levels at that k-point, which may be a defect's, lie within 0.5 eV, and the levels there are smeared by 0.05 eV. A mode's diffusivity sums its couplings to the others by the heat flux, and we gave that sum's delta function a Gaussian's standard deviation of 1.4 meV, which is four spacings of the lower half of the modes. The modes have Bose–Einstein statistics, and the structure is frozen at every temperature. Anharmonicity, the long free paths of sound waves, any electrons' heat and a film's interfaces are left out.", "known_error": "It failed its check, and can read far too low. For 17 films of silicon nitride, silicon and carbon at room temperature, it gave a median 0.7 of the measured value, and 0.4 to 1.0 for eight in ten. It told them apart no better than one constant does. Hydrogenated silicon came out at a third of the measured value, and a bulk diamond-like carbon at under a tenth. Three carbon films read 0.8 to 1.5 at room temperature, and 0.4 to 0.9 at 100 K.", "cautions": ["Some of these results are doubtful; see the notes after them."], "at_300_k_w_per_m_k": 0.843, "along_x_y_and_z_at_300_k_w_per_m_k": [0.549, 0.914, 1.07], "by_temperature_w_per_m_k": {"100 K": 0.406, "150 K": 0.59, "200 K": 0.711, "250 K": 0.79, "300 K": 0.843, "400 K": 0.905, "500 K": 0.938, "600 K": 0.958}, "notes_on_the_results": {"cautions": ["In this cell, halving or doubling the Gaussian changes the value at 100 K by 17%."]}}, "run_times": ["r²SCAN+rVV10 relaxation, perturbation theory and Allen–Feldman sums in our DFT code (109 atoms): 629 s on 16 vCPUs (AMD EPYC)."]}